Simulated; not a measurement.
{"formula": "BaMg2Au", "space_group": "Cmcm", "property": "optical response and colour of a metal", "method": {"name": "r²SCAN", "program": "dft", "known_error": "In our tests on 21 metals, its reflectance near 633 nm missed the measured one by 4 percentage points in the median, but by 19 to 28 in copper, TiN and AuAl₂, and in an earlier test by 38 in VN."}, "notes": ["The spectrum is that of independent particles, without local fields or spin–orbit coupling. The free electrons' damping isn't calculated, but taken as 0.1 eV. The transitions between bands are smeared by 0.1 eV, and their lifetimes, which would smooth peaks and dips, are left out.", "A reflectance is a flat surface's at normal incidence, and the colour is that of its mirror reflection in daylight. They and ε are means over polarisations. The film is free-standing and has that mean ε, and the sunlight is AM1.5G. The sphere is far smaller than the wavelength, and a value for a range is a mean over photon energy. The dip is the lowest clear local minimum from 390 to 750 nm, and its place is only rough.", "r²SCAN puts the filled d bands of Au too high, so any transitions from them begin too low, in a true metal by some tenths of an eV.", "The lowest plasmon is taken as the first energy at which ε₁ rises through zero with an ε₂ under 2, or under 5 if that zero is sharp. The strongest peak of energy loss can lie far higher. Over 8 eV ε₁ often grazes zero, so the plasmon can be many eV wide, and another zero could have counted. Its energy hasn't been tested against measurement."], "values": {"unscreened_plasma_energy_of_free_electrons_eV": 3.39, "least_unscreened_plasma_energy_over_polarisations_eV": 2.6, "polarisation_of_plasmon_and_onset": "along a", "lowest_plasmon_eV": 8.08, "interband_onset_eV": null, "reflectance_percent": {"450 nm": 68, "550 nm": 54, "633 nm": 54, "650 nm": 55}, "permittivity_at_633_nm": {"ε1": -3.6, "ε2": 13}, "dip_in_reflectance": {"wavelength_nm": 580, "reflectance_percent": 52}, "interband_ε2": {"0.5 eV": 70, "0.75 eV": 44, "1 eV": 27, "1.25 eV": 19, "1.5 eV": 19, "2 eV": 13, "3 eV": 5.4, "5 eV": 3.9}, "plasmonic_quality_−ε1/ε2_at_633_nm": 0.27, "colour_CIELAB": {"L*": 79, "a*": 1, "b*": -10, "C*": 10}, "sunlight_absorbed_by_an_opaque_piece_percent": 37, "daylight_through_a_10_nm_film_percent": 28, "width_of_hyperbolic_range_eV": 0.0, "absorption_of_a_small_sphere_in_water_um2_per_um3": {"400 to 700 nm": 21, "700 to 1350 nm": 6.9}, "mean_interband_ε2_from_800_to_2500_nm": 33}, "structure": {"cell": {"a": 4.515, "b": 11.964, "c": 8.431}, "sites": [["Ba", "4c", 0, 0.0481, 0.25], ["Mg", "8f", 0, 0.3264, 0.0611], ["Au", "4c", 0, 0.7716, 0.25]], "relaxed_in": "r²SCAN", "starting_structure": "a calculated one from the Open Quantum Materials Database"}, "ground_state": {"method": "r²SCAN", "program": "dft", "energy_above_hull_meV_per_atom": 0, "magnetic_order": "none"}, "notes_on_the_results": {"notes": ["The free electrons' plasma energy is 3.39 eV (4.1 along a, 2.6 along b and 3.3 along c). The plasmon is given for light polarised along a, where the crystal conducts best. With the transitions between bands, the lowest plasmon lies at 8.08 eV, where that polarisation's ε₁ rises through zero and ε₂, with the free electrons' part, is 1.0.", "Up to 8 eV, the mean ε₂ of the transitions between bands has local peaks of 18 at 2.3 eV and 3.8 at 5.0 eV. For light polarised along a, the ε₂ of the transitions between bands is already over 1 at 0.3 eV, the lowest energy that is looked at, so no onset is given. A clear window, in which it stays under 1 just above the plasmon, is looked for only where the plasmon lies under 5 eV.", "At 633 nm, by axis, ε is −8.1 + 14i along a, −3.9 + 12i along b and 1.2 + 14i along c. Depending on the polarisation, it reflects 62% along a, 53% along b and 46% along c, a contrast of 16 points.", "Between 0.5 and 5 eV, a small sphere of it in water absorbs with its most prominent peak at 4.08 eV, where its cross-section for each volume is 147 μm² per μm³ and ε is −2.8 + 2.1i for the polarisation that absorbs most. The sphere's plasmon needs ε₁ near −3.5 and a small ε₂.", "From 4.43 eV to 4.97 eV, ε₁ is negative for one polarisation and positive for another, and that is the widest of several such stretches. But to count as hyperbolic it has to be larger in size than ε₂ in both, and no such range is 0.05 eV wide. Within that stretch it comes nearest at 4.72 eV, where ε is −0.64 + 2.1i along a, 1.8 + 3.6i along b and −1.5 + 2.3i along c."]}, "run_times": {"this_property": ["r²SCAN single point with independent-particle optics (8 atoms, 300 k-points, 123 bands, k·p interpolation between the k-points): 1.9 min on 4 vCPUs (AMD EPYC)."]}}